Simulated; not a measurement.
{"formula": "Ca3Sb2", "space_group": "Pnma", "property": "band gap under pressure", "method": {"name": "r²SCAN+rVV10, from cells of slightly less and more volume with the shape and atoms relaxed, at 0 K", "program": "dft", "known_error": "In our tests of r²SCAN on nine mostly stiff crystals without moments, the gap's dE/d ln V was on average 1.0 eV from the measured one and its dE/dP 7 meV per GPa, though a soft crystal's error per GPa can be many times that."}, "notes": ["The slopes leave out spin–orbit coupling, which can change them.", "The remaining notes are on the crystal's structure and ground state.", "Without spin–orbit coupling, a narrow gap in r²SCAN+rVV10 of a compound of Sb, Te, Hg or Tl can be too wide as well as too narrow.", "With spin–orbit coupling a gap in r²SCAN+rVV10 is usually too narrow, so it needn't be nearer the real one than the gap without."], "caution": "Some of these results are doubtful; see the notes after them.", "structure": {"cell": {"a": 8.032, "b": 4.617, "c": 17.163}, "sites": [["Ca", "4c", 0.016, 0.25, 0.1078], ["Ca", "4c", 0.1412, 0.25, 0.7192], ["Ca", "4c", 0.3643, 0.25, 0.9371], ["Sb", "4c", 0.1516, 0.25, 0.3011], ["Sb", "4c", 0.2673, 0.25, 0.5458]], "relaxed_in": "r²SCAN+rVV10", "starting_structure": "a guess, made by putting other elements into another crystal's structure, and relaxing or resizing it with learned potentials"}, "values": {"gap_slope_with_pressure_meV_per_GPa": -26.8, "gap_slope_with_log_volume_eV": 1.04, "least_direct_gap_slope_with_log_volume_eV": -0.29, "hydrostatic_bulk_modulus_GPa": 38.9}, "ground_state": {"method": "r²SCAN+rVV10", "program": "dft", "energy_above_hull_meV_per_atom": 3, "band_gap_eV": 1.01, "band_gap_with_spin_orbit_eV": 0.9, "magnetic_order": "none"}, "notes_on_the_results": {"notes": ["With 2% less and more volume (steps of 0.02 in ln V), and the shape and atoms relaxed, the pressure changes by +0.81 and −0.75 GPa, which is a bulk modulus of 38.9 GPa. Each 1% of volume changes a by 0.38%, b by 0.23% and c by 0.39%.", "The r²SCAN+rVV10 gap changes by −20 meV when squeezed and by +22 meV when stretched, so dE/d ln V is 1.04 eV and dE/dP is −26.8 meV per GPa.", "The least direct gap changes by +7 meV when squeezed and by −4 meV when stretched, so its dE/d ln V is −0.29 eV and its dE/dP is 7.5 meV per GPa.", "A slope of under 1 eV in the volume is within the method's error, so even its sign is unsure."]}, "run_times": {"this_property": ["r²SCAN+rVV10 relaxation in a fixed cell, 6 runs (20 atoms, 64 k-points): from 15 s (1 step) to 36 s (3 steps) on 16 vCPUs, summing to 2.3 min.", "r²SCAN+rVV10 single point with band energies, 3 runs (20 atoms, bands at 37 k-points): from 13 s to 16 s (both of those: 18 k-points) on 16 vCPUs (AMD EPYC), summing to 45 s.", "Together these used 49 vCPU-minutes."]}}